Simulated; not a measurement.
{"series": "Ge at the interfaces of Ir (fcc)", "what_changes": "the other material or the faces that meet", "about": "These values are gathered from the members' own records, and the series may have further members that aren't given here. A pair of members is compared in the methods that have both. The methods disagree on it if two put it in opposite orders, each by more than any stated margin, and it's otherwise too close to tell if one is within that margin. Signs are counted likewise. A percentage is null where the mean size is within the margin. Agreement between methods doesn't show that they're right.", "quantities": [{"quantity": "segregation energy, in eV: the guest's lowest form at the interface less its lowest in the bulk, so negative where it's bound", "methods_and_checks": ["r²SCAN relaxations, from a learned potential's search, with the other methods as single points on those structures, scaled to their own lattices. They're at 0 K, with one guest in a small periodic cell. In our tests on 6 cases at interfaces, twice the area moved the lowest segregation energy by 0.04 eV on average (8% of the mean size, and at most 0.11 eV), and the change in the work of separation by 0.07 eV on average (8% of the mean size, and at most 0.18 eV). Harder searches on other potentials found a form over 0.05 eV lower, in the bulk or at the interface, in none of 20 random cases, and on the faces in 4 of 20. None of those tests had a compound wire or SiO2. Too few measurements could be compared to pass or fail our segregation energies at interfaces. Against the only one, a loosely measured enthalpy at Al's interface with Al₂O₃, r²SCAN bound the guest too weakly, by 57% of the measured size."], "members": [{"member": "coincidence interface of Ir(111) with O-terminated α-quartz SiO2(0001)", "note": "A form at the interface that relaxed about 0.4 eV lower isn't counted, since in it the host slid or rebuilt. A form that counts at the interface moves three or more of the host's atoms by over 0.6 Å in this narrow cell, so its energy may depend on the coverage. ", "r²SCAN": -2.08, "PBEsol": -1.8, "RPBE": -1.68}, {"member": "coincidence interface of Ir(111) with Ti-terminated TiN(111)", "r²SCAN": -0.24, "PBEsol": -0.24, "RPBE": -0.24}], "agreement": {"margin": 0.05, "all methods": {"on_each_member's_sign": {"agree": 2, "disagree": 0}, "on_each_pair's_order": {"agree": 1, "disagree": 0}}, "PBEsol against r²SCAN": {"on_each_member's_sign": {"agree": 2, "disagree": 0}, "on_each_pair's_order": {"agree": 1, "disagree": 0}, "mean_difference": 0.14, "mean_absolute_difference_as_percent_of_the_mean_size": 12.1, "mean_absolute_difference_in_changes_between_members_as_percent_of_their_mean_size": 15.2}, "RPBE against r²SCAN": {"on_each_member's_sign": {"agree": 2, "disagree": 0}, "on_each_pair's_order": {"agree": 1, "disagree": 0}, "mean_difference": 0.2, "mean_absolute_difference_as_percent_of_the_mean_size": 17.2, "mean_absolute_difference_in_changes_between_members_as_percent_of_their_mean_size": 21.7}}}, {"quantity": "change in the ideal work of separation, in eV for each guest, when the interface is parted into two free faces, with the guest on the face of the wire", "methods_and_checks": ["r²SCAN relaxations, from a learned potential's search, with the other methods as single points on those structures, scaled to their own lattices. They're at 0 K, with one guest in a small periodic cell. In our tests on 6 cases at interfaces, twice the area moved the lowest segregation energy by 0.04 eV on average (8% of the mean size, and at most 0.11 eV), and the change in the work of separation by 0.07 eV on average (8% of the mean size, and at most 0.18 eV). Harder searches on other potentials found a form over 0.05 eV lower, in the bulk or at the interface, in none of 20 random cases, and on the faces in 4 of 20. None of those tests had a compound wire or SiO2. This sort missed its lab check, of the sign of a guest's effect on adhesion. With the guest in the lowest form that counted on either face, r²SCAN (in some cases r²SCAN+rVV10) had the right sign in 12 of 13 cases where it lowers a measured adhesion, and in 6 of 11 where it raises one (3 of 11 before we found values on oxides' faces unsound, and stopped counting them). With the guest kept on the wire's face those were 9 of 13 and 9 of 11. Most of the measurements are loose, and a bare face can be far more reactive than a real one."], "members": [{"member": "coincidence interface of Ir(111) with O-terminated α-quartz SiO2(0001)", "note": "A form at the interface that relaxed about 0.4 eV lower isn't counted, since in it the host slid or rebuilt. A form that counts at the interface moves three or more of the host's atoms by over 0.6 Å in this narrow cell, so its energy may depend on the coverage. So its faces are metastable, and the value of a guest that disturbs them is unsure by up to about 3.6 eV. The bare oxygen-rich face is far more reactive than a real one, and the lowest way of pairing its oxygens wasn't searched for.", "r²SCAN": 0.22, "PBEsol": 0.01, "RPBE": -0.11}, {"member": "coincidence interface of Ir(111) with Ti-terminated TiN(111)", "note": "In r²SCAN, PBEsol and RPBE, on the faces, the cell without the guest is magnetic, and the guest can change its moments. The clean Ir parts more easily within itself, so this isn't where the joint would break, and its own atoms may also gain by staying on the other face. ", "r²SCAN": -1.6, "PBEsol": -1.53, "RPBE": -1.54}], "agreement": {"margin": 0.05, "all methods": {"on_each_member's_sign": {"agree": 1, "disagree": 1}, "on_each_pair's_order": {"agree": 1, "disagree": 0}}, "PBEsol against r²SCAN": {"on_each_member's_sign": {"agree": 1, "disagree": 0, "too_close_to_tell": 1}, "on_each_pair's_order": {"agree": 1, "disagree": 0}, "mean_difference": -0.07, "mean_absolute_difference_as_percent_of_the_mean_size": 15.4, "mean_absolute_difference_in_changes_between_members_as_percent_of_their_mean_size": 15.4}, "RPBE against r²SCAN": {"on_each_member's_sign": {"agree": 1, "disagree": 1}, "on_each_pair's_order": {"agree": 1, "disagree": 0}, "mean_difference": -0.135, "mean_absolute_difference_as_percent_of_the_mean_size": 21.4, "mean_absolute_difference_in_changes_between_members_as_percent_of_their_mean_size": 21.4}}}]}